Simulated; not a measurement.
{"material": "amorphous Sr₀.₉Y₀.₁O₁.₀₅ on 4H-SiC", "family": "amorphous insulators on GaN and silicon carbide", "design": {"channel": "4H-SiC", "host": "Sr", "guest": "Y", "share": 0.1, "nitrogen": 0}, "what": "one periodic stack of amorphous Sr₀.₉Y₀.₁O₁.₀₅ and 4H-SiC(0001), with two interfaces", "formula": "Sr41Y4C120H24O59Si120", "method": "Quenched from the melt with the learned potential PET-MAD, and partly relaxed in r²SCAN with the channel's inner planes held. The barriers use this stack's line-up, HSE06 edges for the channel, and dielectric-dependent PBE0 edges for the vibrating glass. The channel is two mirrored halves, whose backs are capped with hydrogen and face each other across a gap.", "check_against_measurements": {"summary": "Barriers for holes were compared with 18 photoemission values from three groups, mostly of simple oxides on GaN. A change of insulator within one group's values was 0.63 eV off, against 1.03 eV for predicting no change, but among the metal oxides alone it was hardly better than predicting no change. Barriers for electrons failed the same check (1.6 eV off, no better than no change), and oxynitrides, the interface's own dipole and the other properties are unchecked.", "properties": {"barrier for holes": {"bar": "missed, with an error in a change of 0.63 eV, where 0.5 was allowed and predicting no change gives 1.03", "least_change_taken_as_resolved": "0.65 eV"}}, "failed": {"barrier for electrons": "an error in a change of 1.63 eV, against a bar of 0.50 and 1.60 for predicting no change"}}, "known_limit": "Against 12 measured cases on GaN and SiC, ten of this method's conduction edges were within about 0.8 eV, as often high as low. MgO's was about 3 eV too low, and that of an oxide of Al and Ti 1.5 eV too high. So a change in the barrier for electrons between insulators was no better than predicting none.", "caveats": ["By our own rule, a cell is partly crystallised if its cations' strongest Bragg peak is over half a perfect crystal's. Glassy ones have 0.15 to 0.4 of it, and some lie between.", "The hybrid's gaps of these glasses can miss those of real films by about 2 eV either way. Silica's is 9.9 eV against a measured 8.9 (Afanas'ev and Stesmans, 2000), and MgO's barriers on GaN are 2.3 eV for holes and 0.1 for electrons, against a measured 1.2 and 2.8 (Supardan and colleagues, 2019)."], "quench_ps": 13.8, "partly_crystallised": false, "strongest_bragg_peak_of_the_cations": 0.394, "barriers_ev": {"electrons": -0.588, "holes": 1.79}, "r2scan_gap_at_one_k_point_ev": 1.309, "largest_force_left_ev_angstrom": 0.133, "structure_from_learned_potential": {"lattice_angstrom": [[9.228, 5.328, 0.0], [-9.228, 5.328, 0.0], [0.0, 0.0, 49.404]], "sites_fractional": [["Si", 0.9977, 0.4986, 0.5579], ["Si", 0.1653, 0.8311, 0.5466], ["Si", 0.002, 0.0098, 0.5545], ["Si", 0.1744, 0.3369, 0.5565], ["Si", 0.3337, 0.6722, 0.5572], ["Si", 0.3359, 0.1648, 0.5565], ["Si", 0.503, 0.5001, 0.557], ["Si", 0.6695, 0.8349, 0.5561], ["Si", 0.504, 0.0008, 0.5473], ["Si", 0.6688, 0.339, 0.556], ["Si", 0.8386, 0.6736, 0.5569], ["Si", 0.831, 0.164, 0.5556], ["C", 0.165, 0.6638, 0.5423], ["C", 0.3348, 0.9989, 0.5413], ["C", 0.1729, 0.17, 0.5421], ["C", 0.3377, 0.507, 0.5432], ["C", 0.5013, 0.833, 0.5419], ["C", 0.4997, 0.3322, 0.5427], ["C", 0.6699, 0.6683, 0.543], ["C", 0.8324, 0.0007, 0.5415], ["C", 0.6677, 0.1706, 0.5416], ["C", 0.8362, 0.5044, 0.543], ["C", 0.0026, 0.8395, 0.5417], ["C", 0.001, 0.3334, 0.5436], ["Si", 0.1657, 0.6641, 0.5035], ["Si", 0.3335, 0.0008, 0.5023], ["Si", 0.1682, 0.1684, 0.5042], ["Si", 0.3343, 0.5012, 0.5049], ["Si", 0.5005, 0.832, 0.5033], ["Si", 0.4996, 0.3339, 0.5046], ["Si", 0.6671, 0.6663, 0.5047], ["Si", 0.8334, 0.0003, 0.5039], ["Si", 0.6678, 0.1682, 0.5031], ["Si", 0.8334, 0.5007, 0.5047], ["Si", 0.9991, 0.8339, 0.5031], ["Si", 0.0002, 0.3332, 0.5049], ["C", 0.1667, 0.5, 0.4911], ["C", 0.3333, 0.8333, 0.4911], ["C", 0.1667, 1.0, 0.4911], ["C", 0.3333, 0.3333, 0.4911], ["C", 0.5, 0.6667, 0.4911], ["C", 0.5, 0.1667, 0.4911], ["C", 0.6667, 0.5, 0.4911], ["C", 0.8333, 0.8333, 0.4911], ["C", 0.6667, 1.0, 0.4911], ["C", 0.8333, 0.3333, 0.4911], ["C", 0.0, 0.6667, 0.4911], ["C", 0.0, 0.1667, 0.4911], ["Si", 0.1667, 0.5, 0.4528], ["Si", 0.3333, 0.8333, 0.4528], ["Si", 0.1667, 1.0, 0.4528], ["Si", 0.3333, 0.3333, 0.4528], ["Si", 0.5, 0.6667, 0.4528], ["Si", 0.5, 0.1667, 0.4528], ["Si", 0.6667, 0.5, 0.4528], ["Si", 0.8333, 0.8333, 0.4528], ["Si", 0.6667, 1.0, 0.4528], ["Si", 0.8333, 0.3333, 0.4528], ["Si", 0.0, 0.6667, 0.4528], ["Si", 0.0, 0.1667, 0.4528], ["C", 0.1667, 0.6667, 0.44], ["C", 0.3333, 0.0, 0.44], ["C", 0.1667, 0.1667, 0.44], ["C", 0.3333, 0.5, 0.44], ["C", 0.5, 0.8333, 0.44], ["C", 0.5, 0.3333, 0.44], ["C", 0.6667, 0.6667, 0.44], ["C", 0.8333, 0.0, 0.44], ["C", 0.6667, 0.1667, 0.44], ["C", 0.8333, 0.5, 0.44], ["C", 0.0, 0.8333, 0.44], ["C", 0.0, 0.3333, 0.44], ["Si", 0.1667, 0.6667, 0.4018], ["Si", 0.3333, 0.0, 0.4018], ["Si", 0.1667, 0.1667, 0.4018], ["Si", 0.3333, 0.5, 0.4018], ["Si", 0.5, 0.8333, 0.4018], ["Si", 0.5, 0.3333, 0.4018], ["Si", 0.6667, 0.6667, 0.4018], ["Si", 0.8333, 0.0, 0.4018], ["Si", 0.6667, 0.1667, 0.4018], ["Si", 0.8333, 0.5, 0.4018], ["Si", 0.0, 0.8333, 0.4018], ["Si", 0.0, 0.3333, 0.4018], ["C", 1.0, 0.5, 0.3892], ["C", 0.1667, 0.8333, 0.3892], ["C", 0.0, 0.0, 0.3892], ["C", 0.1667, 0.3333, 0.3892], ["C", 0.3333, 0.6667, 0.3892], ["C", 0.3333, 0.1667, 0.3892], ["C", 0.5, 0.5, 0.3892], ["C", 0.6667, 0.8333, 0.3892], ["C", 0.5, 1.0, 0.3892], ["C", 0.6667, 0.3333, 0.3892], ["C", 0.8333, 0.6667, 0.3892], ["C", 0.8333, 0.1667, 0.3892], ["Si", 1.0, 0.5, 0.3508], ["Si", 0.1667, 0.8333, 0.3508], ["Si", 0.0, 0.0, 0.3508], ["Si", 0.1667, 0.3333, 0.3508], ["Si", 0.3333, 0.6667, 0.3508], ["Si", 0.3333, 0.1667, 0.3508], ["Si", 0.5, 0.5, 0.3508], ["Si", 0.6667, 0.8333, 0.3508], ["Si", 0.5, 1.0, 0.3508], ["Si", 0.6667, 0.3333, 0.3508], ["Si", 0.8333, 0.6667, 0.3508], ["Si", 0.8333, 0.1667, 0.3508], ["C", 0.1667, 0.6667, 0.3381], ["C", 0.3333, 0.0, 0.3381], ["C", 0.1667, 0.1667, 0.3381], ["C", 0.3333, 0.5, 0.3381], ["C", 0.5, 0.8333, 0.3381], ["C", 0.5, 0.3333, 0.3381], ["C", 0.6667, 0.6667, 0.3381], ["C", 0.8333, 0.0, 0.3381], ["C", 0.6667, 0.1667, 0.3381], ["C", 0.8333, 0.5, 0.3381], ["C", 0.0, 0.8333, 0.3381], ["C", 0.0, 0.3333, 0.3381], ["H", 0.1667, 0.6667, 0.3164], ["H", 0.3333, 0.0, 0.3164], ["H", 0.1667, 0.1667, 0.3164], ["H", 0.3333, 0.5, 0.3164], ["H", 0.5, 0.8333, 0.3164], ["H", 0.5, 0.3333, 0.3164], ["H", 0.6667, 0.6667, 0.3164], ["H", 0.8333, 0.0, 0.3164], ["H", 0.6667, 0.1667, 0.3164], ["H", 0.8333, 0.5, 0.3164], ["H", 0.0, 0.8333, 0.3164], ["H", 0.0, 0.3333, 0.3164], ["Si", 0.0016, 0.499, 0.9991], ["Si", 0.167, 0.8358, 0.9999], ["Si", 0.0003, 0.9992, 0.0103], ["Si", 0.1633, 0.3331, 0.9999], ["Si", 0.3388, 0.6758, 0.9981], ["Si", 0.3297, 0.1652, 0.9978], ["Si", 0.4978, 0.5006, 0.9978], ["Si", 0.6723, 0.8326, 0.9992], ["Si", 0.4974, 0.0088, 0.9992], ["Si", 0.6704, 0.3367, 0.9986], ["Si", 0.8317, 0.6667, 0.9995], ["Si", 0.8306, 0.1652, 0.9989], ["C", 0.1681, 0.6685, 0.0119], ["C", 0.3298, 0.0018, 0.013], ["C", 0.1676, 0.1683, 0.0134], ["C", 0.3322, 0.5025, 0.0115], ["C", 0.5059, 0.8404, 0.0114], ["C", 0.4983, 0.3328, 0.011], ["C", 0.6652, 0.6647, 0.0124], ["C", 0.8334, 0.001, 0.0135], ["C", 0.6678, 0.1694, 0.0124], ["C", 0.8362, 0.5028, 0.0123], ["C", 0.9987, 0.831, 0.0138], ["C", 0.997, 0.3316, 0.0125], ["Si", 0.1674, 0.6668, 0.0503], ["Si", 0.3334, 0.0007, 0.0508], ["Si", 0.1684, 0.1682, 0.0519], ["Si", 0.3334, 0.5012, 0.0501], ["Si", 0.5007, 0.8343, 0.0501], ["Si", 0.4999, 0.3331, 0.0498], ["Si", 0.6654, 0.6653, 0.0506], ["Si", 0.8319, 0.0003, 0.052], ["Si", 0.667, 0.1676, 0.0505], ["Si", 0.8335, 0.5, 0.0505], ["Si", 0.9998, 0.8316, 0.0522], ["Si", 0.9991, 0.3336, 0.0507], ["C", 0.1667, 0.5, 0.0636], ["C", 0.3333, 0.8333, 0.0636], ["C", 0.1667, 1.0, 0.0636], ["C", 0.3333, 0.3333, 0.0636], ["C", 0.5, 0.6667, 0.0636], ["C", 0.5, 0.1667, 0.0636], ["C", 0.6667, 0.5, 0.0636], ["C", 0.8333, 0.8333, 0.0636], ["C", 0.6667, 1.0, 0.0636], ["C", 0.8333, 0.3333, 0.0636], ["C", 0.0, 0.6667, 0.0636], ["C", 0.0, 0.1667, 0.0636], ["Si", 0.1667, 0.5, 0.1019], ["Si", 0.3333, 0.8333, 0.1019], ["Si", 0.1667, 1.0, 0.1019], ["Si", 0.3333, 0.3333, 0.1019], ["Si", 0.5, 0.6667, 0.1019], ["Si", 0.5, 0.1667, 0.1019], ["Si", 0.6667, 0.5, 0.1019], ["Si", 0.8333, 0.8333, 0.1019], ["Si", 0.6667, 1.0, 0.1019], ["Si", 0.8333, 0.3333, 0.1019], ["Si", 0.0, 0.6667, 0.1019], ["Si", 0.0, 0.1667, 0.1019], ["C", 0.1667, 0.6667, 0.1147], ["C", 0.3333, 0.0, 0.1147], ["C", 0.1667, 0.1667, 0.1147], ["C", 0.3333, 0.5, 0.1147], ["C", 0.5, 0.8333, 0.1147], ["C", 0.5, 0.3333, 0.1147], ["C", 0.6667, 0.6667, 0.1147], ["C", 0.8333, 0.0, 0.1147], ["C", 0.6667, 0.1667, 0.1147], ["C", 0.8333, 0.5, 0.1147], ["C", 0.0, 0.8333, 0.1147], ["C", 0.0, 0.3333, 0.1147], ["Si", 0.1667, 0.6667, 0.1529], ["Si", 0.3333, 0.0, 0.1529], ["Si", 0.1667, 0.1667, 0.1529], ["Si", 0.3333, 0.5, 0.1529], ["Si", 0.5, 0.8333, 0.1529], ["Si", 0.5, 0.3333, 0.1529], ["Si", 0.6667, 0.6667, 0.1529], ["Si", 0.8333, 0.0, 0.1529], ["Si", 0.6667, 0.1667, 0.1529], ["Si", 0.8333, 0.5, 0.1529], ["Si", 0.0, 0.8333, 0.1529], ["Si", 0.0, 0.3333, 0.1529], ["C", 1.0, 0.5, 0.1655], ["C", 0.1667, 0.8333, 0.1655], ["C", 0.0, 0.0, 0.1655], ["C", 0.1667, 0.3333, 0.1655], ["C", 0.3333, 0.6667, 0.1655], ["C", 0.3333, 0.1667, 0.1655], ["C", 0.5, 0.5, 0.1655], ["C", 0.6667, 0.8333, 0.1655], ["C", 0.5, 1.0, 0.1655], ["C", 0.6667, 0.3333, 0.1655], ["C", 0.8333, 0.6667, 0.1655], ["C", 0.8333, 0.1667, 0.1655], ["Si", 1.0, 0.5, 0.2039], ["Si", 0.1667, 0.8333, 0.2039], ["Si", 0.0, 0.0, 0.2039], ["Si", 0.1667, 0.3333, 0.2039], ["Si", 0.3333, 0.6667, 0.2039], ["Si", 0.3333, 0.1667, 0.2039], ["Si", 0.5, 0.5, 0.2039], ["Si", 0.6667, 0.8333, 0.2039], ["Si", 0.5, 1.0, 0.2039], ["Si", 0.6667, 0.3333, 0.2039], ["Si", 0.8333, 0.6667, 0.2039], ["Si", 0.8333, 0.1667, 0.2039], ["C", 0.1667, 0.6667, 0.2166], ["C", 0.3333, 0.0, 0.2166], ["C", 0.1667, 0.1667, 0.2166], ["C", 0.3333, 0.5, 0.2166], ["C", 0.5, 0.8333, 0.2166], ["C", 0.5, 0.3333, 0.2166], ["C", 0.6667, 0.6667, 0.2166], ["C", 0.8333, 0.0, 0.2166], ["C", 0.6667, 0.1667, 0.2166], ["C", 0.8333, 0.5, 0.2166], ["C", 0.0, 0.8333, 0.2166], ["C", 0.0, 0.3333, 0.2166], ["H", 0.1667, 0.6667, 0.2383], ["H", 0.3333, 0.0, 0.2383], ["H", 0.1667, 0.1667, 0.2383], ["H", 0.3333, 0.5, 0.2383], ["H", 0.5, 0.8333, 0.2383], ["H", 0.5, 0.3333, 0.2383], ["H", 0.6667, 0.6667, 0.2383], ["H", 0.8333, 0.0, 0.2383], ["H", 0.6667, 0.1667, 0.2383], ["H", 0.8333, 0.5, 0.2383], ["H", 0.0, 0.8333, 0.2383], ["H", 0.0, 0.3333, 0.2383], ["Sr", 0.2095, 0.8952, 0.7663], ["O", 0.6663, 0.0699, 0.7145], ["O", 0.7047, 0.1036, 0.8467], ["Sr", 0.5985, 0.0847, 0.8032], ["Sr", 0.0193, 0.6069, 0.6882], ["Sr", 0.9953, 0.296, 0.6166], ["Sr", 0.2349, 0.1228, 0.8188], ["O", 0.9998, 0.0157, 0.5866], ["O", 0.4834, 0.0277, 0.9671], ["O", 0.0844, 0.1798, 0.845], ["O", 0.1168, 0.5266, 0.797], ["O", 0.9502, 0.4305, 0.6518], ["O", 0.5038, 0.2303, 0.8248], ["O", 0.048, 0.3248, 0.9065], ["O", 0.0655, 0.7168, 0.7359], ["O", 0.3047, 0.1586, 0.9652], ["Sr", 0.8351, 0.9236, 0.6231], ["Sr", 0.9718, 0.7659, 0.8781], ["Sr", 0.9985, 0.4711, 0.7496], ["O", 0.3521, 0.6953, 0.9655], ["O", 0.8043, 0.238, 0.7746], ["Sr", 0.8755, 0.8609, 0.8048], ["O", 0.8449, 0.6821, 0.9669], ["Sr", 0.6169, 0.2485, 0.7403], ["O", 0.0744, 0.0042, 0.9072], ["Sr", 0.2796, 0.2523, 0.7384], ["Sr", 0.116, 0.9131, 0.6094], ["Y", 0.3105, 0.5439, 0.6892], ["Sr", 0.3375, 0.2946, 0.6233], ["O", 0.0051, 0.5066, 0.5904], ["Sr", 0.7114, 0.8861, 0.6853], ["Y", 0.3383, 0.6771, 0.8108], ["O", 0.9239, 0.5251, 0.8524], ["O", 0.1116, 0.0899, 0.6427], ["Sr", 0.6026, 0.1305, 0.6144], ["Y", 0.9953, 0.6243, 0.8142], ["Sr", 0.6771, 0.6677, 0.9317], ["O", 0.8367, 0.614, 0.7881], ["O", 0.1071, 0.4209, 0.7134], ["Sr", 0.0101, 0.0779, 0.9486], ["Y", 0.0011, 0.657, 0.9413], ["O", 0.3439, 0.7078, 0.8533], ["Sr", 0.8541, 0.0272, 0.8722], ["O", 0.7586, 0.8365, 0.7628], ["Sr", 0.2058, 0.2459, 0.8869], ["Sr", 0.4878, 0.9445, 0.8746], ["Sr", 0.7425, 0.2503, 0.6766], ["O", 0.6255, 0.8524, 0.8981], ["O", 0.9643, 0.012, 0.7042], ["Sr", 0.417, 0.8827, 0.7173], ["O", 0.0053, 0.4925, 0.9657], ["O", 0.6852, 0.3454, 0.9661], ["O", 0.8047, 0.149, 0.5877], ["O", 0.6561, 0.8353, 0.5883], ["Sr", 0.5631, 0.9047, 0.9421], ["O", 0.3574, 0.0726, 0.7344], ["O", 0.5413, 0.1504, 0.9043], ["O", 0.5051, 0.6959, 0.7117], ["O", 0.0907, 0.1338, 0.7808], ["Sr", 0.1416, 0.9717, 0.6809], ["O", 0.3199, 0.3314, 0.6927], ["Sr", 0.1222, 0.5435, 0.8786], ["O", 0.3363, 0.128, 0.5885], ["Sr", 0.5462, 0.6516, 0.8643], ["Sr", 0.9971, 0.2644, 0.8082], ["O", 0.4838, 0.5995, 0.8112], ["O", 0.6718, 0.6877, 0.6535], ["O", 0.4137, 0.8472, 0.7803], ["Sr", 0.8626, 0.07, 0.7439], ["Sr", 0.817, 0.6653, 0.7405], ["Sr", 0.6811, 0.311, 0.8638], ["O", 0.3317, 0.6991, 0.5893], ["O", 0.8017, 0.7988, 0.8518], ["Sr", 0.1747, 0.6369, 0.6313], ["Sr", 0.7966, 0.5236, 0.6234], ["O", 0.4967, 0.5055, 0.9647], ["Sr", 0.5168, 0.6695, 0.7586], ["O", 0.7725, 0.4504, 0.7115], ["O", 0.1896, 0.3373, 0.5885], ["Sr", 0.4906, 0.651, 0.619], ["Sr", 0.5889, 0.4556, 0.7999], ["O", 0.7036, 0.8415, 0.9669], ["O", 0.8681, 0.7032, 0.5889], ["O", 0.15, 0.8383, 0.9674], ["Sr", 0.0602, 0.231, 0.6765], ["O", 0.0474, 0.7662, 0.649], ["O", 0.6746, 0.3357, 0.5882], ["Sr", 0.5094, 0.3239, 0.9356], ["O", 0.5074, 0.4912, 0.5894], ["O", 0.5251, 0.4344, 0.7543], ["Sr", 0.2737, 0.4932, 0.9377], ["O", 0.1138, 0.8585, 0.8159], ["Sr", 0.2921, 0.983, 0.9313], ["Sr", 0.8252, 0.3004, 0.9335], ["O", 0.1498, 0.3104, 0.9678], ["O", 0.2729, 0.4783, 0.646], ["O", 0.2816, 0.7321, 0.6797], ["O", 0.1657, 0.7423, 0.9079], ["O", 0.7728, 0.0786, 0.6488], ["O", 0.8257, 0.143, 0.9661], ["Sr", 0.5774, 0.4647, 0.6824], ["O", 0.4349, 0.4646, 0.9022], ["O", 0.8223, 0.5632, 0.9118], ["O", 0.5837, 0.2998, 0.6485]]}, "structure_after_r2scan": {"lattice_angstrom": [[9.228, 5.328, 0.0], [-9.228, 5.328, 0.0], [0.0, 0.0, 49.404]], "sites_fractional": [["Si", 0.9945, 0.4943, 0.5576], ["Si", 0.1631, 0.828, 0.5455], ["Si", 0.0007, 0.0076, 0.5552], ["Si", 0.1709, 0.3341, 0.5566], ["Si", 0.3313, 0.6712, 0.5572], ["Si", 0.3349, 0.1628, 0.5556], ["Si", 0.4996, 0.4975, 0.5568], ["Si", 0.6678, 0.8321, 0.5565], ["Si", 0.5017, 0.9979, 0.5456], ["Si", 0.6662, 0.3385, 0.5553], ["Si", 0.8354, 0.6692, 0.5568], ["Si", 0.8271, 0.1611, 0.5556], ["C", 0.1628, 0.6612, 0.5423], ["C", 0.3325, 0.9964, 0.5404], ["C", 0.1707, 0.1676, 0.5423], ["C", 0.3347, 0.505, 0.5435], ["C", 0.5001, 0.8308, 0.542], ["C", 0.4976, 0.331, 0.5423], ["C", 0.6674, 0.6657, 0.5431], ["C", 0.8311, 0.9985, 0.542], ["C", 0.6649, 0.1689, 0.5414], ["C", 0.8344, 0.5021, 0.5428], ["C", 0.0005, 0.8369, 0.542], ["C", 0.9983, 0.3302, 0.5436], ["Si", 0.1652, 0.6636, 0.5033], ["Si", 0.3332, 0.0005, 0.5017], ["Si", 0.1678, 0.1682, 0.5044], ["Si", 0.3338, 0.501, 0.5051], ["Si", 0.5005, 0.8315, 0.5032], ["Si", 0.4991, 0.3339, 0.5044], ["Si", 0.6669, 0.6659, 0.5049], ["Si", 0.8335, 0.0, 0.5043], ["Si", 0.6674, 0.1679, 0.5029], ["Si", 0.8329, 0.5004, 0.5047], ["Si", 0.9988, 0.8336, 0.5031], ["Si", 0.9996, 0.3323, 0.5051], ["C", 0.1667, 0.5, 0.4911], ["C", 0.3333, 0.8333, 0.4911], ["C", 0.1667, 1.0, 0.4911], ["C", 0.3333, 0.3333, 0.4911], ["C", 0.5, 0.6667, 0.4911], ["C", 0.5, 0.1667, 0.4911], ["C", 0.6667, 0.5, 0.4911], ["C", 0.8333, 0.8333, 0.4911], ["C", 0.6667, 1.0, 0.4911], ["C", 0.8333, 0.3333, 0.4911], ["C", 0.0, 0.6667, 0.4911], ["C", 0.0, 0.1667, 0.4911], ["Si", 0.1667, 0.5, 0.4528], ["Si", 0.3333, 0.8333, 0.4528], ["Si", 0.1667, 1.0, 0.4528], ["Si", 0.3333, 0.3333, 0.4528], ["Si", 0.5, 0.6667, 0.4528], ["Si", 0.5, 0.1667, 0.4528], ["Si", 0.6667, 0.5, 0.4528], ["Si", 0.8333, 0.8333, 0.4528], ["Si", 0.6667, 1.0, 0.4528], ["Si", 0.8333, 0.3333, 0.4528], ["Si", 0.0, 0.6667, 0.4528], ["Si", 0.0, 0.1667, 0.4528], ["C", 0.1667, 0.6667, 0.44], ["C", 0.3333, 0.0, 0.44], ["C", 0.1667, 0.1667, 0.44], ["C", 0.3333, 0.5, 0.44], ["C", 0.5, 0.8333, 0.44], ["C", 0.5, 0.3333, 0.44], ["C", 0.6667, 0.6667, 0.44], ["C", 0.8333, 0.0, 0.44], ["C", 0.6667, 0.1667, 0.44], ["C", 0.8333, 0.5, 0.44], ["C", 0.0, 0.8333, 0.44], ["C", 0.0, 0.3333, 0.44], ["Si", 0.1667, 0.6667, 0.4018], ["Si", 0.3333, 0.0, 0.4018], ["Si", 0.1667, 0.1667, 0.4018], ["Si", 0.3333, 0.5, 0.4018], ["Si", 0.5, 0.8333, 0.4018], ["Si", 0.5, 0.3333, 0.4018], ["Si", 0.6667, 0.6667, 0.4018], ["Si", 0.8333, 0.0, 0.4018], ["Si", 0.6667, 0.1667, 0.4018], ["Si", 0.8333, 0.5, 0.4018], ["Si", 0.0, 0.8333, 0.4018], ["Si", 0.0, 0.3333, 0.4018], ["C", 1.0, 0.5, 0.3892], ["C", 0.1667, 0.8333, 0.3892], ["C", 0.0, 0.0, 0.3892], ["C", 0.1667, 0.3333, 0.3892], ["C", 0.3333, 0.6667, 0.3892], ["C", 0.3333, 0.1667, 0.3892], ["C", 0.5, 0.5, 0.3892], ["C", 0.6667, 0.8333, 0.3892], ["C", 0.5, 1.0, 0.3892], ["C", 0.6667, 0.3333, 0.3892], ["C", 0.8333, 0.6667, 0.3892], ["C", 0.8333, 0.1667, 0.3892], ["Si", 1.0, 0.5, 0.3508], ["Si", 0.1667, 0.8333, 0.3508], ["Si", 0.0, 0.0, 0.3508], ["Si", 0.1667, 0.3333, 0.3508], ["Si", 0.3333, 0.6667, 0.3508], ["Si", 0.3333, 0.1667, 0.3508], ["Si", 0.5, 0.5, 0.3508], ["Si", 0.6667, 0.8333, 0.3508], ["Si", 0.5, 1.0, 0.3508], ["Si", 0.6667, 0.3333, 0.3508], ["Si", 0.8333, 0.6667, 0.3508], ["Si", 0.8333, 0.1667, 0.3508], ["C", 0.1667, 0.6667, 0.3381], ["C", 0.3333, 0.0, 0.3381], ["C", 0.1667, 0.1667, 0.3381], ["C", 0.3333, 0.5, 0.3381], ["C", 0.5, 0.8333, 0.3381], ["C", 0.5, 0.3333, 0.3381], ["C", 0.6667, 0.6667, 0.3381], ["C", 0.8333, 0.0, 0.3381], ["C", 0.6667, 0.1667, 0.3381], ["C", 0.8333, 0.5, 0.3381], ["C", 0.0, 0.8333, 0.3381], ["C", 0.0, 0.3333, 0.3381], ["H", 0.1667, 0.6667, 0.3164], ["H", 0.3333, 0.0, 0.3164], ["H", 0.1667, 0.1667, 0.3164], ["H", 0.3333, 0.5, 0.3164], ["H", 0.5, 0.8333, 0.3164], ["H", 0.5, 0.3333, 0.3164], ["H", 0.6667, 0.6667, 0.3164], ["H", 0.8333, 0.0, 0.3164], ["H", 0.6667, 0.1667, 0.3164], ["H", 0.8333, 0.5, 0.3164], ["H", 0.0, 0.8333, 0.3164], ["H", 0.0, 0.3333, 0.3164], ["Si", 0.0011, 0.4976, 0.9994], ["Si", 0.1676, 0.8343, 0.0006], ["Si", 0.0006, 0.9986, 0.0103], ["Si", 0.1621, 0.3318, 0.0], ["Si", 0.338, 0.6732, 0.998], ["Si", 0.3287, 0.1631, 0.998], ["Si", 0.4979, 0.4984, 0.9978], ["Si", 0.6729, 0.8315, 0.9993], ["Si", 0.4967, 0.0075, 0.9994], ["Si", 0.6699, 0.3351, 0.999], ["Si", 0.8326, 0.6656, 0.9999], ["Si", 0.8295, 0.1642, 0.9994], ["C", 0.1681, 0.6668, 0.012], ["C", 0.3298, 0.0007, 0.0132], ["C", 0.1673, 0.1676, 0.0134], ["C", 0.3324, 0.5009, 0.0113], ["C", 0.5055, 0.8389, 0.0112], ["C", 0.4979, 0.3314, 0.011], ["C", 0.6651, 0.6633, 0.0123], ["C", 0.8335, 0.9999, 0.0135], ["C", 0.6667, 0.1679, 0.0127], ["C", 0.8359, 0.5014, 0.0125], ["C", 0.9992, 0.8308, 0.0138], ["C", 0.9966, 0.3307, 0.0127], ["Si", 0.1676, 0.6665, 0.0503], ["Si", 0.3334, 0.0005, 0.0508], ["Si", 0.1682, 0.1678, 0.052], ["Si", 0.3332, 0.5008, 0.05], ["Si", 0.5008, 0.834, 0.0499], ["Si", 0.4997, 0.3326, 0.0498], ["Si", 0.6652, 0.6648, 0.0504], ["Si", 0.832, 0.0001, 0.052], ["Si", 0.6668, 0.1674, 0.0506], ["Si", 0.8333, 0.4998, 0.0505], ["Si", 0.9997, 0.8317, 0.0522], ["Si", 0.9989, 0.3335, 0.0507], ["C", 0.1667, 0.5, 0.0636], ["C", 0.3333, 0.8333, 0.0636], ["C", 0.1667, 1.0, 0.0636], ["C", 0.3333, 0.3333, 0.0636], ["C", 0.5, 0.6667, 0.0636], ["C", 0.5, 0.1667, 0.0636], ["C", 0.6667, 0.5, 0.0636], ["C", 0.8333, 0.8333, 0.0636], ["C", 0.6667, 1.0, 0.0636], ["C", 0.8333, 0.3333, 0.0636], ["C", 0.0, 0.6667, 0.0636], ["C", 0.0, 0.1667, 0.0636], ["Si", 0.1667, 0.5, 0.1019], ["Si", 0.3333, 0.8333, 0.1019], ["Si", 0.1667, 1.0, 0.1019], ["Si", 0.3333, 0.3333, 0.1019], ["Si", 0.5, 0.6667, 0.1019], ["Si", 0.5, 0.1667, 0.1019], ["Si", 0.6667, 0.5, 0.1019], ["Si", 0.8333, 0.8333, 0.1019], ["Si", 0.6667, 1.0, 0.1019], ["Si", 0.8333, 0.3333, 0.1019], ["Si", 0.0, 0.6667, 0.1019], ["Si", 0.0, 0.1667, 0.1019], ["C", 0.1667, 0.6667, 0.1147], ["C", 0.3333, 0.0, 0.1147], ["C", 0.1667, 0.1667, 0.1147], ["C", 0.3333, 0.5, 0.1147], ["C", 0.5, 0.8333, 0.1147], ["C", 0.5, 0.3333, 0.1147], ["C", 0.6667, 0.6667, 0.1147], ["C", 0.8333, 0.0, 0.1147], ["C", 0.6667, 0.1667, 0.1147], ["C", 0.8333, 0.5, 0.1147], ["C", 0.0, 0.8333, 0.1147], ["C", 0.0, 0.3333, 0.1147], ["Si", 0.1667, 0.6667, 0.1529], ["Si", 0.3333, 0.0, 0.1529], ["Si", 0.1667, 0.1667, 0.1529], ["Si", 0.3333, 0.5, 0.1529], ["Si", 0.5, 0.8333, 0.1529], ["Si", 0.5, 0.3333, 0.1529], ["Si", 0.6667, 0.6667, 0.1529], ["Si", 0.8333, 0.0, 0.1529], ["Si", 0.6667, 0.1667, 0.1529], ["Si", 0.8333, 0.5, 0.1529], ["Si", 0.0, 0.8333, 0.1529], ["Si", 0.0, 0.3333, 0.1529], ["C", 1.0, 0.5, 0.1655], ["C", 0.1667, 0.8333, 0.1655], ["C", 0.0, 0.0, 0.1655], ["C", 0.1667, 0.3333, 0.1655], ["C", 0.3333, 0.6667, 0.1655], ["C", 0.3333, 0.1667, 0.1655], ["C", 0.5, 0.5, 0.1655], ["C", 0.6667, 0.8333, 0.1655], ["C", 0.5, 1.0, 0.1655], ["C", 0.6667, 0.3333, 0.1655], ["C", 0.8333, 0.6667, 0.1655], ["C", 0.8333, 0.1667, 0.1655], ["Si", 1.0, 0.5, 0.2039], ["Si", 0.1667, 0.8333, 0.2039], ["Si", 0.0, 0.0, 0.2039], ["Si", 0.1667, 0.3333, 0.2039], ["Si", 0.3333, 0.6667, 0.2039], ["Si", 0.3333, 0.1667, 0.2039], ["Si", 0.5, 0.5, 0.2039], ["Si", 0.6667, 0.8333, 0.2039], ["Si", 0.5, 1.0, 0.2039], ["Si", 0.6667, 0.3333, 0.2039], ["Si", 0.8333, 0.6667, 0.2039], ["Si", 0.8333, 0.1667, 0.2039], ["C", 0.1667, 0.6667, 0.2166], ["C", 0.3333, 0.0, 0.2166], ["C", 0.1667, 0.1667, 0.2166], ["C", 0.3333, 0.5, 0.2166], ["C", 0.5, 0.8333, 0.2166], ["C", 0.5, 0.3333, 0.2166], ["C", 0.6667, 0.6667, 0.2166], ["C", 0.8333, 0.0, 0.2166], ["C", 0.6667, 0.1667, 0.2166], ["C", 0.8333, 0.5, 0.2166], ["C", 0.0, 0.8333, 0.2166], ["C", 0.0, 0.3333, 0.2166], ["H", 0.1667, 0.6667, 0.2383], ["H", 0.3333, 0.0, 0.2383], ["H", 0.1667, 0.1667, 0.2383], ["H", 0.3333, 0.5, 0.2383], ["H", 0.5, 0.8333, 0.2383], ["H", 0.5, 0.3333, 0.2383], ["H", 0.6667, 0.6667, 0.2383], ["H", 0.8333, 0.0, 0.2383], ["H", 0.6667, 0.1667, 0.2383], ["H", 0.8333, 0.5, 0.2383], ["H", 0.0, 0.8333, 0.2383], ["H", 0.0, 0.3333, 0.2383], ["Sr", 0.1894, 0.8219, 0.7667], ["O", 0.6698, 0.0299, 0.7139], ["O", 0.6714, 0.043, 0.8469], ["Sr", 0.564, 0.0186, 0.8035], ["Sr", 0.9965, 0.5529, 0.6905], ["Sr", 0.9819, 0.2619, 0.6173], ["Sr", 0.1768, 0.0423, 0.8169], ["O", 0.0015, 0.0102, 0.5874], ["O", 0.4816, 0.0258, 0.9674], ["O", 0.0531, 0.1181, 0.8459], ["O", 0.0939, 0.4616, 0.7993], ["O", 0.9296, 0.4008, 0.6505], ["O", 0.4463, 0.143, 0.8249], ["O", 0.0295, 0.2832, 0.908], ["O", 0.0228, 0.6217, 0.7434], ["O", 0.3023, 0.1549, 0.9653], ["Sr", 0.8335, 0.8782, 0.6228], ["Sr", 0.9604, 0.7297, 0.8779], ["Sr", 0.9972, 0.3927, 0.7511], ["O", 0.3513, 0.6895, 0.9653], ["O", 0.7776, 0.1728, 0.7754], ["Sr", 0.7812, 0.7426, 0.8093], ["O", 0.8492, 0.68, 0.9673], ["Sr", 0.61, 0.192, 0.7404], ["O", 0.0479, 0.9637, 0.9091], ["Sr", 0.2632, 0.1932, 0.7364], ["Sr", 0.1216, 0.8986, 0.6078], ["Y", 0.2974, 0.5108, 0.6874], ["Sr", 0.3312, 0.2816, 0.6224], ["O", 0.9995, 0.4983, 0.5901], ["Sr", 0.7209, 0.8453, 0.6869], ["Y", 0.3158, 0.6108, 0.8126], ["O", 0.8968, 0.4657, 0.8532], ["O", 0.1282, 0.0591, 0.6427], ["Sr", 0.5724, 0.1199, 0.6096], ["Y", 0.9532, 0.5472, 0.8136], ["Sr", 0.6843, 0.6636, 0.9334], ["O", 0.7632, 0.5132, 0.7945], ["O", 0.0883, 0.3884, 0.7086], ["Sr", 0.0011, 0.0776, 0.9485], ["Y", 0.007, 0.6576, 0.942], ["O", 0.3155, 0.6479, 0.8546], ["Sr", 0.8239, 0.9796, 0.8746], ["O", 0.7401, 0.771, 0.7625], ["Sr", 0.1815, 0.2022, 0.887], ["Sr", 0.4435, 0.8843, 0.8768], ["Sr", 0.7337, 0.2045, 0.6745], ["O", 0.5917, 0.805, 0.9004], ["O", 0.9806, 0.9746, 0.7063], ["Sr", 0.419, 0.8497, 0.7146], ["O", 0.0047, 0.4909, 0.966], ["O", 0.6847, 0.3428, 0.9666], ["O", 0.792, 0.1446, 0.5874], ["O", 0.6532, 0.8283, 0.5887], ["Sr", 0.5611, 0.9021, 0.9427], ["O", 0.3473, 0.0153, 0.7367], ["O", 0.5274, 0.1146, 0.9045], ["O", 0.491, 0.6653, 0.7105], ["O", 0.0854, 0.1259, 0.7785], ["Sr", 0.1439, 0.9208, 0.6784], ["O", 0.3146, 0.3082, 0.6931], ["Sr", 0.0955, 0.5024, 0.881], ["O", 0.3406, 0.1208, 0.5873], ["Sr", 0.5222, 0.6039, 0.868], ["Sr", 0.9613, 0.2031, 0.8104], ["O", 0.4919, 0.5692, 0.8134], ["O", 0.6588, 0.6498, 0.6526], ["O", 0.3886, 0.7777, 0.7822], ["Sr", 0.859, 0.0097, 0.7462], ["Sr", 0.7766, 0.573, 0.7459], ["Sr", 0.6465, 0.2473, 0.8624], ["O", 0.3288, 0.7029, 0.5893], ["O", 0.774, 0.7519, 0.8574], ["Sr", 0.1549, 0.6054, 0.6305], ["Sr", 0.796, 0.5108, 0.6234], ["O", 0.4972, 0.5002, 0.9645], ["Sr", 0.4942, 0.6213, 0.7568], ["O", 0.7433, 0.3921, 0.71], ["O", 0.1821, 0.3309, 0.5887], ["Sr", 0.482, 0.642, 0.6188], ["Sr", 0.5129, 0.3651, 0.8003], ["O", 0.7058, 0.8402, 0.9669], ["O", 0.8629, 0.6957, 0.5889], ["O", 0.1525, 0.8348, 0.968], ["Sr", 0.0538, 0.1805, 0.6769], ["O", 0.0267, 0.7319, 0.6459], ["O", 0.6677, 0.3347, 0.5875], ["Sr", 0.5069, 0.3107, 0.9361], ["O", 0.4995, 0.4849, 0.5892], ["O", 0.4991, 0.3855, 0.7537], ["Sr", 0.2828, 0.4857, 0.9379], ["O", 0.0558, 0.7802, 0.8135], ["Sr", 0.2888, 0.9757, 0.9321], ["Sr", 0.8248, 0.2995, 0.9345], ["O", 0.147, 0.3079, 0.9679], ["O", 0.2653, 0.4567, 0.6447], ["O", 0.2585, 0.7064, 0.6798], ["O", 0.171, 0.7283, 0.907], ["O", 0.808, 0.0454, 0.6526], ["O", 0.821, 0.1398, 0.9667], ["Sr", 0.5642, 0.4205, 0.6813], ["O", 0.4093, 0.4156, 0.9024], ["O", 0.827, 0.5474, 0.9133], ["O", 0.5656, 0.2543, 0.6475]]}, "definitions": "The barrier for holes is the channel's valence edge less the insulator's, and that for electrons is the insulator's conduction edge less the channel's. By our own rule, the glass's valence edge passes over one filled level for every 20 anions, which in oxides usually puts it 0.2 to 0.7 eV under the highest, and with nitrogen can put it further. Its conduction edge passes over up to as many empty levels that are spread over fewer than ten atoms.", "run_times": ["r²SCAN and HSE06 on the channel's crystal (8 atoms): 8 s on 16 vCPUs (Intel Xeon).", "melt, quench and vibrations of the glass with PET-MAD, 6 runs (92 atoms): 932 to 1,535 s each on 4 vCPUs (AMD EPYC, Intel Xeon).", "r²SCAN relaxation of the glass in the DFT code, 6 runs (92 atoms): 457 to 1,590 s each on 16 vCPUs (Intel Xeon).", "levels of the glass in the DFT code, once with HSE06 and twice with dielectric-dependent PBE0, 6 runs (92 atoms): 335 to 701 s each on 16 vCPUs (Intel Xeon).", "melt and quench of the insulator on the channel with PET-MAD, 10 runs (272 atoms): 729 to 3,270 s each on 16 vCPUs (AMD EPYC, Intel Xeon).", "r²SCAN relaxation of the stack in the DFT code, 10 runs (368 atoms): 318 to 1,386 s each on 16 vCPUs (Intel Xeon)."]}